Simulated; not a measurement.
{"formula": "CaPdP", "space_group": "I4_1md", "property": "electric field gradients and quadrupole couplings", "method": {"name": "r²SCAN", "program": "dft", "known_error": "In our tests on 74 crystals, 83 quadrupole couplings of various elements lay typically 10% from the measured ones, and within 25% four times in five, though small ones can be far off."}, "notes": ["The gradients are for atoms at rest. Vzz is the tensor's principal value of largest size. A coupling is the size of eQVzz/h, for the isotope's tabulated quadrupole moment Q (Stone, IAEA, INDC(NDS)-0833, 2021)."], "caution": "Some of these results are doubtful; see the notes after them.", "values": {"sites": {"Ca": {"Vzz_1e21_V_per_m2": -0.28, "asymmetry": 0.42, "Vzz_axis": "at right angles to c", "isotope": "43Ca", "quadrupole_coupling_size_MHz": 0.278, "highest_NQR_line_MHz": 0.059}, "Pd": {"Vzz_1e21_V_per_m2": null}, "P": {"Vzz_1e21_V_per_m2": -1.53, "asymmetry": 0.58}}}, "structure": {"cell": {"a": 4.069, "c": 14.257}, "sites": [["Ca", "4a", 0, 0, 0], ["Pd", "4a", 0, 0, 0.4158], ["P", "4a", 0, 0, 0.5814]], "relaxed_in": "r²SCAN", "starting_structure": "a calculated one from the Alexandria database"}, "ground_state": {"method": "r²SCAN", "program": "dft", "energy_above_hull_meV_per_atom": 5, "magnetic_order": "none"}, "notes_on_the_results": {"notes": ["In 10²¹ V/m², Vzz comes out as +13.4 (asymmetry 0.07) at Pd. That isn't given as a value, since it's what is left of large parts that cancel, on which our codes have disagreed.", "At P, a coarser mesh of k-points may change the gradient by up to a quarter, or by 0.04 × 10²¹ V/m² where it is small.", "The remaining notes are on the crystal's structure and ground state.", "The crystal lies 5 meV per atom above another structure of this formula, one built by analogy with a form of CaPtP, in space group Pmc2_1."]}, "run_times": {"this_property": ["r²SCAN single point with electric field gradients (6 atoms, 3,200 k-points): 13 s on 16 vCPUs (AMD EPYC).", "r²SCAN single point with electric field gradients (6 atoms, 1,728 k-points): 29 s on 4 vCPUs (AMD EPYC).", "Together these used 5.4 vCPU-minutes."]}}